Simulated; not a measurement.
{"formula": "Ba2PbNpO6", "space_group": "C2/m", "property": "band gap", "method": {"name": "HSE06, without phonons or spin–orbit coupling", "program": "dft", "known_error": "We have no test on such magnets, and in our tests on four magnetic dioxides of actinides HSE06 missed the measured gap by 0.3 eV on average."}, "notes": ["Whether the gap is direct is judged in the zone of the magnetic cell, which is twice as large as the crystal's primitive cell and folds its bands.", "Spin–orbit coupling, which is left out, splits a partly filled f shell, and may change this gap markedly.", "The remaining notes are on the crystal's structure and ground state.", "A partly filled 5f shell has several states in r²SCAN, and a calculation can end in one that is up to 0.1 eV per atom above the lowest, with another gap and another ranking of the magnetic orders.", "The ground state's moments on neptunium are the spins alone, without the orbital moments that spin–orbit coupling brings. The real moments on neptunium, and their order, may be quite different, or they may vanish.", "r²SCAN puts the filled 5f levels of neptunium too high and the empty ones too low, so the real gap may be much wider than r²SCAN's, as it was by 1.5 to 2 eV in our tests of three dioxides.", "r²SCAN can choose the wrong magnetic order, or give one to a crystal that really has none."], "structure": {"cell": {"a": 10.768, "b": 6.217, "c": 6.346, "beta": 124.96}, "sites": [["Ba", "4i", 0.2484, 0, 0.736], ["Pb", "2a", 0, 0, 0], ["Np", "2d", 0, 0.5, 0.5], ["O", "4i", 0.2774, 0, 0.1821], ["O", "8j", 0.0554, 0.2679, 0.3321]], "relaxed_in": "r²SCAN", "starting_structure": "a calculated one from the Alexandria database"}, "values": {"band_gap_eV": 2.98, "gap_type": "direct", "least_direct_gap_eV": 2.98, "band_gap_with_spin_orbit_eV": null}, "ground_state": {"method": "r²SCAN", "program": "dft", "energy_above_hull_meV_per_atom": 24, "band_gap_eV": 2.02, "band_gap_with_spin_orbit_eV": 1.68, "magnetic_order": "antiferromagnetic"}, "notes_on_the_results": {"notes": ["HSE06 with spin–orbit coupling isn't set up here for magnets. The change that the coupling makes in r²SCAN would leave a gap of 2.64 eV, but what it does to this partly filled shell there needn't hold in HSE06."]}, "run_times": {"this_property": ["HSE06 single point with band energies, 2 runs (20 atoms, 24 k-points, bands at 3 k-points, spin-polarised): 3.6 to 8.0 min each on 16 vCPUs.", "PBEsol+U single point, 2 runs (20 atoms, 9 k-points, spin-polarised): 17 to 19 s each on 4 vCPUs (Intel Xeon).", "PBEsol+U search for the lowest filling of the orbitals (20 atoms, 9 k-points, spin-polarised, light settings): 15 s on 4 vCPUs (Intel Xeon).", "Together these used 3.2 vCPU-hours."]}}